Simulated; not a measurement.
{"formula": "TaMoC", "space_group": "C2/m", "property": "electric field gradients and quadrupole couplings", "method": {"name": "r²SCAN", "program": "dft", "known_error": "In our tests on 74 crystals, 83 quadrupole couplings of various elements lay typically 10% from the measured ones, and within 25% four times in five, though small ones can be far off."}, "notes": ["The gradients are for atoms at rest. Vzz is the tensor's principal value of largest size. A coupling is the size of eQVzz/h, for the isotope's tabulated quadrupole moment Q (Stone, IAEA, INDC(NDS)-0833, 2021).", "Spin–orbit coupling is left out, which can move the gradients at and beside Ta. In our tests it moved some heavy elements' by next to nothing, and Bi's in Bi₂Se₃ by over half."], "caution": "Some of these results are doubtful; see the notes after them.", "structure": {"cell": {"a": 10.866, "b": 3.084, "c": 5.364, "beta": 118.59}, "sites": [["Ta", "4i", 0.1188, 0, 0.2951], ["Mo", "4i", 0.3681, 0, 0.1965], ["C", "4i", 0.2516, 0, 0.7461]], "relaxed_in": "r²SCAN", "starting_structure": "a calculated one from the Alexandria database"}, "values": {"sites": {"Ta": {"Vzz_1e21_V_per_m2": -10.4, "asymmetry": 0.32, "isotope": "181Ta", "quadrupole_coupling_size_MHz": 797, "highest_NQR_line_MHz": 169}, "Mo": {"Vzz_1e21_V_per_m2": -3.43, "asymmetry": 0.5, "Vzz_axis": "at 64° to its shortest bond (to C)", "isotope": "95Mo", "quadrupole_coupling_size_MHz": 1.82, "highest_NQR_line_MHz": 0.524}, "C": {"Vzz_1e21_V_per_m2": -0.21, "asymmetry": 0.66}}}, "ground_state": {"method": "r²SCAN", "program": "dft", "energy_above_hull_meV_per_atom": 54, "magnetic_order": "none"}, "notes_on_the_results": {"notes": ["By Löwdin's projections, Mo's d orbitals hold 5.13 electrons, and dxy + dx²−y² − (dxz + dyz)/2 − dz² is −0.06, with z along the axis of Vzz. These counts move charge from anions to cations, so they compare only between sites with like neighbours, and to about 0.03 electron. A positive imbalance makes Vzz more positive, but uneven p orbitals, which aren't counted, often outweigh it.", "At Ta and C, a coarser mesh of k-points may change the gradient by up to a quarter, or by 0.04 × 10²¹ V/m² where it is small.", "The remaining notes are on the crystal's structure and ground state.", "Another structure of this formula, one built by analogy with a form of TaMoN, in space group P4/nmm, lies 50 meV per atom below the crystal."]}, "run_times": {"this_property": ["r²SCAN single point with electric field gradients, 2 runs (6 atoms): 12 s (2,916 k-points) and 25 s (5,400 k-points) on 16 vCPUs (AMD EPYC).", "r²SCAN single point (6 atoms, 1,152 k-points): 24 s on 4 vCPUs (AMD EPYC).", "Together these used 11 vCPU-minutes."]}}